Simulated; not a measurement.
{"formula": "FeCo2", "space_group": "I4/mmm", "property": "magnetic ground state among collinear orders", "method": {"name": "r²SCAN", "program": "dft", "known_error": "On metals of V to Ni other than oxides and halides in our tests, it told rightly whether a magnet has a net moment or is an antiferromagnet in 82 of 96, made strong magnets' net moments 14% too large on average, and gave moments to 13 of 22 that have no magnetic order. Its competing phases and elements may have used any of our builds. Put on one zero, their energies agreed within 0.13 meV per atom in nine of ten, but about one magnetic run in fifty ended in another state."}, "notes": ["The moments are spins alone, and a site's is that within a sphere whose radius is about 0.4 of its atom's shortest bond.", "Moments that are too large can reverse the polarisation's sign, as they do in iron.", "r²SCAN puts the magnetic metals Cr, Fe and Co too low in energy beside many of their compounds, so one that has been made can seem unstable, most of all where that element is among its competing phases.", "In our tests r²SCAN made most magnetic metals' net moments too large, a few by over half. A weak moment can be several times too large, and even a large one may not be real."], "caution": "Some of these results are doubtful; see the notes after them.", "structure": {"cell": {"a": 2.504, "c": 10.635}, "sites": [["Fe", "2a", 0, 0, 0], ["Co", "4e", 0, 0, 0.3277]], "relaxed_in": "r²SCAN", "starting_structure": "a calculated one from the Alexandria database"}, "values": {"magnetic_order": "ferromagnetic", "kind_of_order_is_decided_in_this_method": true, "net_moment_μB_per_formula_unit": 6.3, "magnetisation_T": 2.2, "site_moments_μB": {"Fe": 2.89, "Co": 1.89}, "spin_polarisation_at_fermi_level_percent": -62, "list_of_orders": [{"order": "parallel spins", "energy_meV_per_magnetic_atom": 0}, {"order": "spins opposed in all of the Co–Co pairs at 2.42 Å, none of the Fe–Fe pairs at 2.53 Å and none of the Co–Fe pairs at 2.54 Å", "energy_meV_per_magnetic_atom": 203}, {"order": "spins opposed in 1/4 of the Co–Co pairs at 2.42 Å, half of the Fe–Fe pairs at 2.53 Å and 1/4 of the Co–Fe pairs at 2.54 Å", "energy_meV_per_magnetic_atom": 218}, {"order": "Co opposed to Fe (spins opposed in none of the Co–Co pairs at 2.42 Å, none of the Fe–Fe pairs at 2.53 Å and all of the Co–Fe pairs at 2.54 Å)", "energy_meV_per_magnetic_atom": 278}]}, "ground_state": {"method": "r²SCAN", "program": "dft", "energy_above_hull_meV_per_atom": 147}, "notes_on_the_results": {"notes": ["By their coarse meshes of k-points, the list's energies can be several meV off.", "The polarisation is averaged over about 0.1 eV, and is negative since it favours the minority spin.", "Another structure of this formula, one from Alexandria in space group P4/mmm, lies 135 meV per atom below the crystal.", "This is the lowest state found from 11 collinear starts. The list's distances and energies, per Fe or Co atom, are from rougher runs with fewer k-points, on the structure relaxed from parallel spins. With the two compared states relaxed and with the full k-points, the best other state of this shape lies 157 meV per Fe or Co atom higher. One opposed order ends in a cell of another shape, which differs from this one by a strain of up to 23%, and lies 87 meV per Fe or Co atom above this state. That isn't a coupling of the spins. An order that turns over less often, as with two layers up and two down, or unevenly, as with one spin in four, lies closer to parallel spins, at +87 meV per Fe or Co atom with the full k-points, but isn't counted as the best other state. The list leaves out further states, from +320 up."]}}